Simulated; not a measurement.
{"formula": "C16H24CdN8O8", "space_group": "P-1", "property": "orbital make-up of the electronic states", "method": {"name": "r²SCAN+rVV10, with Löwdin's projections of the states", "program": "our DFT code", "known_error": "In our tests on 61 crystals, our DFT code and VASP agreed within 0.05 eV on a centre and 1 point on a share nine times in ten, but another choice of orbitals often changes a share by 10 to 60% of itself, and typically moves a centre by 0.1 eV, or by 0.3 for an early metal's d and 0.7 for a metal's p."}, "notes": ["Our DFT code projects the states on free atoms' orbitals, made orthogonal by Löwdin's method, and our own script averages over energy, so counts and shares are approximate.", "A shell's centre is the mean energy of the middle 80% of its filled states, over all its element's atoms, and its marks are the means around their 10% and 90% points. Its count includes its share of the bonds, so a formally empty shell has one too.", "In our tests against measurement (in arXiv:1505.05245 and arXiv:2007.11150), r²SCAN put the d states of Zn and Cd 1.6 to 3.2 eV too high.", "Energies are from the valence-band top, and states are counted down to −12 eV, or −17 for Cd 4d. A shell may have gaps between its marks, so its centre is a mean and needn't be a level. Weight in a distant band can pull a mark far out, and the centre too.", "The shares of the highest filled and the lowest empty state are means over any states that are degenerate with them. Those within 0.3 eV can differ, since a flatter band nearby can outweigh that state.", "The rest of the states lies in shells that aren't named, such as most elements' outer s, or in no orbital, as between the atoms. Most metals' empty p shells aren't projected on, so their neighbours' counts and shares take in part of that weight.", "The remaining notes are on the crystal's structure and ground state.", "In a crystal of molecules, the gap in r²SCAN+rVV10 was typically 35 to 45% narrower than by G₀W₀ in our tests."], "caution": "Some of these results are doubtful; see the notes after them.", "values": {"filled_shells": {"Cd 4d": {"electrons_per_atom": 10.0, "centre_eV": -6.83, "lower_mark_eV": -7.3, "upper_mark_eV": -5.1}, "C 2p": {"electrons_per_atom": 2.6, "centre_eV": -5.6, "lower_mark_eV": -10.1, "upper_mark_eV": -1.2}, "O 2p": {"electrons_per_atom": 4.9, "centre_eV": -4.21, "lower_mark_eV": -8.3, "upper_mark_eV": -1.7}, "N 2p": {"electrons_per_atom": 3.7, "centre_eV": -5.52, "lower_mark_eV": -10.6, "upper_mark_eV": -2.0}, "H 1s": {"electrons_per_atom": 0.5, "centre_eV": -7.18, "lower_mark_eV": -10.6, "upper_mark_eV": -4.1}}, "shares_within_0.3_eV_of_the_valence_band_top_percent": {"C 2p": 82, "N 2p": 16, "O 2p": 1, "the rest": 1}, "shares_within_0.3_eV_of_the_conduction_band_bottom_percent": {"N 2p": 50, "C 2p": 42, "H 1s": 1, "O 2p": 1, "the rest": 6}, "shares_of_the_highest_filled_state_percent": {"C 2p": 84, "N 2p": 15, "the rest": 1}, "shares_of_the_lowest_empty_state_percent": {"N 2p": 50, "C 2p": 42, "H 1s": 1, "O 2p": 1, "the rest": 7}}, "structure": {"cell": {"a": 7.541, "b": 7.726, "c": 9.689, "alpha": 93.63, "beta": 95.97, "gamma": 111.38}, "sites": [["Cd", "1a", 0, 0, 0], ["C", "2i", 0.0319, 0.6882, 0.7295], ["C", "2i", 0.1043, 0.4654, 0.3495], ["C", "2i", 0.1024, 0.0273, 0.486], ["C", "2i", 0.2422, 0.347, 0.2027], ["C", "2i", 0.2473, 0.1921, 0.5808], ["C", "2i", 0.3582, 0.6612, 0.9662], ["C", "2i", 0.3791, 0.3164, 0.1217], ["C", "2i", 0.4882, 0.1946, 0.9602], ["O", "2i", 0.0958, 0.8237, 0.1644], ["O", "2i", 0.1961, 0.2809, 0.6707], ["O", "2i", 0.422, 0.2319, 0.5609], ["O", "2i", 0.4558, 0.0337, 0.322], ["N", "2i", 0.0556, 0.2387, 0.1787], ["N", "2i", 0.2764, 0.4849, 0.3059], ["N", "2i", 0.3249, 0.1818, 0.0156], ["N", "2i", 0.4297, 0.5854, 0.8641], ["H", "2i", 0.0039, 0.7881, 0.2318], ["H", "2i", 0.0937, 0.564, 0.4287], ["H", "2i", 0.1151, 0.063, 0.3791], ["H", "2i", 0.1499, 0.9099, 0.4937], ["H", "2i", 0.1848, 0.7497, 0.7264], ["H", "2i", 0.2208, 0.8982, 0.2193], ["H", "2i", 0.2078, 0.6084, 0.9779], ["H", "2i", 0.3511, 0.4724, 0.7909], ["H", "2i", 0.4076, 0.5901, 0.3489], ["H", "2i", 0.4465, 0.1139, 0.4014], ["H", "2i", 0.4862, 0.0989, 0.8737], ["H", "2i", 0.4975, 0.9413, 0.3649]], "relaxed_in": "r²SCAN+rVV10", "starting_structure": "a measured one from the Crystallography Open Database"}, "ground_state": {"method": "r²SCAN+rVV10", "program": "our DFT code", "energy_above_hull_meV_per_atom": 132, "magnetic_order": "none"}, "notes_on_the_results": {"notes": ["What a shell has below the lowest energy that is counted, as in the 2s bands of N, O and F, is left out, so its count can be short. That limit may run through a band here, so the marks and centres of C 2p, N 2p and H 1s may depend on it."]}, "run_times": {"this_property": ["Our DFT code, r²SCAN+rVV10 single point with density of states (57 atoms, 48 k-points, 384-point k-mesh for the density of states): 1.9 min on 16 vCPUs (AMD EPYC)."]}}